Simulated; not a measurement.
{"material": "amorphous Al₇₅Zr₂₅ oxide", "family": "silicate glasses and oxynitrides", "design": {"base": "Al", "second": "Zr", "second_percent": 25, "third": null, "third_percent": 0, "fourth": null, "fourth_percent": 0, "nitrogen": 0}, "nominal_atomic_percent": {"Al": 28.57, "O": 61.9, "Zr": 9.52}, "method": "One cell of this glass, which learned potentials quenched from the melt and DFT then relaxed. One cell's values scatter about the glass's. Springs kept the hot anions from pairing. So fast a quench leaves more disorder than a real glass has, and the composition may really crystallise or unmix. VASP then calculated the cells in r²SCAN+rVV10 at one k-point, without spin. A cell counts as relaxed if no force is over 0.15 eV/Å. A learned potential proposes how the ions follow a strain or a field, and directions in which it slides are pinned. That can leave one cell's modulus a fifth too high. The moduli are Voigt's averages, an upper bound. Neighbours are counted within 1.32 times the cation's usual distance to its three nearest anions, and their means are over the cations. The mean bond length averages each kind of bond's median. The formation energy is from the elements' crystals and molecules, whose runs had their own cutoff and k-meshes, with no correction. The electrons' responses are plain r²SCAN's. The spectrum is of independent electrons on a finer mesh, with the empty bands raised by HSE06's shift. Tauc's line is fitted where α is 30,000 to 200,000 per cm, and no gap is given where it ends well below the cells' lowest transitions. The index is at 633 nm, from ε∞ in a finite field, with that spectrum's dispersion.", "check_against_measurements": {"summary": "Against measurements on dense films and bulk glasses of oxides and oxynitrides, this method's mean error, and its root-mean-square error in a change, were: density 1% low and 5% (45 cases); Young's modulus 18% low and 21% (29 cases); index 1% high and 3% (34 cases); dielectric constant κ 3% low and 37% (76 cases); Tauc gap 13% low and 23% (31 cases, and 1 with no value). Over amorphous materials of all sorts, they were 1% high and 2% for 50 bond lengths, and 1% high and 13% for 53 coordination numbers. No formation energy or thermal conductivity was compared.", "properties": {"density": {"bar": "met", "least_change_taken_as_resolved": "12%"}, "Young's modulus": {"bar": "missed, with an error in a change of 21% (23% among films), against a bar of 11% and 64% for predicting no change", "least_change_taken_as_resolved": "26%"}, "refractive index": {"bar": "missed, with an error in a change of 4.1% among films, against a bar of 3.5% and 19% for predicting no change", "least_change_taken_as_resolved": "7%"}, "dielectric constant κ": {"bar": "missed, with an error in a change of 37% (45% among films), against a bar of 15% and 90% for predicting no change", "least_change_taken_as_resolved": "57%"}, "Tauc gap": {"bar": "missed, with an error in a change of 23%, against a bar of 9% and 39% for predicting no change", "least_change_taken_as_resolved": "26%"}, "mean bond length": {"bar": "missed, with an error in a change of 2.7% among films, against a bar of 2% and 22% for predicting no change", "least_change_taken_as_resolved": "4%"}, "mean coordination number": {"bar": "missed, with an error in a change of 13% (15% among films), against a bar of 10% and 69% for predicting no change", "least_change_taken_as_resolved": "17%"}}}, "atoms_in_the_cell": {"Al": 28, "O": 62, "Zr": 10}, "density_g_per_cm3": 3.989, "youngs_modulus_gpa": 146.963, "mean_coordination": 5.105, "mean_bond_length_angstrom": 1.923, "formation_energy_ev_per_atom": -3.353, "static_dielectric_constant": 12.597, "refractive_index": 1.849, "tauc_gap_ev": 5.474, "bulk_modulus_gpa": 107.503, "shear_modulus_gpa": 57.761, "electronic_dielectric_constant": 3.344, "hse06_gap_between_levels_at_gamma_ev": 5.325, "failures": [], "structure_from_the_learned_potential": {"cubic_cell_side_angstrom": 10.348, "positions_angstrom": {"Al": [[1.314, 3.243, 0.282], [2.443, 7.079, 8.695], [9.738, 0.345, 9.46], [1.824, 2.484, 4.821], [5.948, 3.895, 10.282], [3.236, 5.376, 4.942], [10.207, 0.193, 6.491], [6.757, 5.957, 2.539], [5.644, 1.532, 0.878], [9.297, 2.221, 4.842], [6.862, 8.931, 3.486], [1.421, 10.016, 4.107], [10.325, 7.762, 6.372], [7.534, 3.033, 3.038], [2.822, 9.482, 6.899], [4.58, 9.411, 1.516], [6.048, 6.589, 5.229], [3.894, 4.49, 7.996], [3.774, 8.252, 4.348], [10.155, 8.001, 9.45], [1.558, 10.343, 0.936], [8.561, 2.618, 0.172], [4.994, 6.535, 10.328], [9.228, 0.361, 2.259], [8.211, 2.353, 7.537], [2.004, 1.875, 8.307], [7.358, 9.54, 6.342], [5.416, 8.37, 7.732]], "O": [[7.961, 3.46, 4.82], [2.294, 4.338, 1.224], [5.116, 5.065, 9.139], [9.645, 6.03, 6.685], [0.235, 3.514, 4.792], [4.254, 6.869, 5.251], [0.576, 10.196, 2.5], [0.463, 0.78, 8.036], [1.818, 2.683, 6.583], [3.944, 9.551, 5.548], [6.608, 2.971, 7.307], [3.627, 8.154, 7.836], [0.585, 6.911, 0.304], [4.237, 4.569, 6.273], [6.836, 10.135, 4.757], [0.892, 7.735, 8.034], [3.615, 2.84, 8.465], [4.65, 0.773, 2.158], [0.634, 9.486, 10.083], [9.202, 3.785, 7.496], [5.687, 5.15, 3.911], [8.679, 1.252, 6.283], [6.809, 5.439, 6.333], [9.966, 7.491, 4.657], [3.154, 0.482, 7.937], [4.857, 1.86, 5.909], [2.857, 9.167, 1.223], [5.954, 2.167, 9.558], [3.278, 6.129, 2.997], [9.088, 9.111, 6.642], [6.158, 10.034, 7.649], [7.89, 9.509, 2.171], [8.175, 4.777, 2.625], [2.424, 5.474, 8.016], [6.448, 7.957, 6.363], [5.361, 7.823, 1.201], [8.746, 1.7, 3.259], [3.215, 6.833, 10.289], [1.257, 9.298, 6.007], [0.348, 0.976, 4.927], [1.111, 3.392, 8.884], [8.512, 1.625, 9.035], [8.969, 6.563, 9.252], [5.848, 2.544, 3.63], [5.022, 9.025, 3.317], [5.81, 10.13, 0.303], [7.015, 7.23, 3.837], [9.957, 3.659, 0.701], [4.673, 3.045, 0.955], [7.802, 6.906, 1.293], [2.67, 1.019, 4.122], [6.058, 7.508, 9.133], [9.461, 1.085, 0.721], [8.705, 9.165, 9.423], [3.022, 3.695, 4.114], [1.539, 5.635, 5.42], [2.204, 8.442, 3.615], [7.725, 4.284, 9.858], [7.176, 2.496, 1.337], [1.862, 1.555, 0.172], [5.632, 5.3, 1.234], [0.339, 5.985, 2.522]], "Zr": [[0.822, 4.413, 7.085], [8.014, 5.355, 7.932], [7.164, 8.59, 0.244], [2.058, 7.137, 1.785], [5.06, 1.488, 7.924], [5.938, 3.619, 5.441], [3.914, 4.21, 2.334], [9.94, 5.604, 4.308], [9.336, 5.621, 0.849], [4.78, 0.759, 4.213]]}}, "structure_relaxed_by_dft": {"cubic_cell_side_angstrom": 10.345, "positions_angstrom": {"Al": [[1.312, 3.243, 0.283], [2.445, 7.079, 8.702], [9.735, 0.354, 9.458], [1.82, 2.478, 4.821], [5.945, 3.898, 10.276], [3.229, 5.381, 4.944], [10.207, 0.196, 6.488], [6.762, 5.954, 2.538], [5.644, 1.534, 0.872], [9.291, 2.219, 4.838], [6.858, 8.929, 3.488], [1.417, 10.007, 4.103], [10.328, 7.764, 6.374], [7.528, 3.033, 3.039], [2.825, 9.468, 6.899], [4.585, 9.411, 1.507], [6.049, 6.576, 5.229], [3.883, 4.491, 7.996], [3.779, 8.248, 4.341], [10.159, 8.009, 9.448], [1.564, 10.339, 0.938], [8.557, 2.623, 0.17], [4.996, 6.53, 10.327], [9.221, 0.356, 2.257], [8.204, 2.36, 7.533], [2.002, 1.87, 8.303], [7.358, 9.534, 6.345], [5.424, 8.354, 7.735]], "O": [[7.949, 3.45, 4.818], [2.286, 4.331, 1.236], [5.104, 5.064, 9.138], [9.643, 6.044, 6.696], [0.232, 3.508, 4.787], [4.26, 6.868, 5.247], [0.57, 10.18, 2.497], [0.462, 0.781, 8.036], [1.816, 2.675, 6.582], [3.94, 9.55, 5.542], [6.593, 2.939, 7.294], [3.635, 8.144, 7.836], [0.593, 6.926, 0.312], [4.228, 4.573, 6.275], [6.833, 10.128, 4.763], [0.903, 7.749, 8.031], [3.613, 2.838, 8.459], [4.647, 0.775, 2.149], [0.627, 9.492, 10.09], [9.187, 3.796, 7.483], [5.689, 5.146, 3.908], [8.687, 1.26, 6.283], [6.799, 5.425, 6.339], [9.972, 7.493, 4.654], [3.147, 0.473, 7.94], [4.835, 1.861, 5.901], [2.863, 9.167, 1.216], [5.955, 2.173, 9.55], [3.285, 6.126, 3.008], [9.088, 9.111, 6.63], [6.153, 10.019, 7.647], [7.884, 9.503, 2.171], [8.177, 4.775, 2.631], [2.416, 5.476, 8.023], [6.459, 7.945, 6.364], [5.373, 7.825, 1.194], [8.739, 1.697, 3.254], [3.22, 6.829, 10.292], [1.261, 9.3, 6.0], [0.347, 0.974, 4.922], [1.105, 3.392, 8.882], [8.516, 1.636, 9.029], [8.979, 6.576, 9.265], [5.839, 2.549, 3.622], [5.023, 9.023, 3.309], [5.82, 10.13, 0.297], [7.005, 7.228, 3.834], [9.952, 3.663, 0.699], [4.668, 3.049, 0.95], [7.802, 6.9, 1.296], [2.659, 1.02, 4.106], [6.072, 7.484, 9.128], [9.447, 1.089, 0.723], [8.703, 9.169, 9.401], [3.018, 3.692, 4.123], [1.532, 5.629, 5.426], [2.208, 8.439, 3.613], [7.719, 4.282, 9.839], [7.171, 2.508, 1.333], [1.853, 1.555, 0.172], [5.637, 5.301, 1.232], [0.347, 5.983, 2.528]], "Zr": [[0.818, 4.405, 7.088], [8.014, 5.381, 7.939], [7.174, 8.587, 0.244], [2.061, 7.14, 1.797], [5.055, 1.484, 7.923], [5.924, 3.612, 5.439], [3.916, 4.2, 2.34], [9.937, 5.598, 4.311], [9.352, 5.629, 0.864], [4.764, 0.764, 4.205]]}}, "run_times": ["melt and quench on the learned potential PET-MAD-S 1.6 (with VASP's single points, to correct its pressure), 5 runs (97 to 100 atoms): 5,028 to 6,593 s each on 4 vCPUs (AMD EPYC, Intel Xeon).", "r²SCAN+rVV10 relaxation in VASP, 6 runs (97 to 100 atoms): 189 to 270 s each on 16 vCPUs (AMD EPYC, Intel Xeon).", "r²SCAN response to a field in VASP, 4 runs (97 to 100 atoms): 802 to 1,256 s each on 16 vCPUs (AMD EPYC, Intel Xeon).", "r²SCAN+rVV10 force constants in VASP, 4 runs (97 to 100 atoms): 506 to 640 s each on 16 vCPUs (AMD EPYC).", "r²SCAN+rVV10 elastic constants in VASP, 6 runs (97 to 100 atoms): 415 to 946 s each on 16 vCPUs (AMD EPYC).", "HSE06 levels in VASP, 4 runs (97 to 100 atoms): 109 to 171 s each on 16 vCPUs (AMD EPYC, Intel Xeon).", "r²SCAN optical spectrum in VASP, 4 runs (97 to 100 atoms): 413 to 629 s each on 16 vCPUs (AMD EPYC, Intel Xeon).", "melt and quench on the learned potential PET-MAD-S 1.6 (100 atoms): 10,205 s on 4 vCPUs (AMD EPYC)."]}